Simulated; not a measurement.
{"material": "amorphous Si₇₉B₂₁ oxynitride with 24% N", "nominal_atomic_percent": {"B": 7.8, "N": 15.08, "O": 47.77, "Si": 29.35}, "how_its_cells_were_made": "The learned potential PET-MAD-S 1.6 cooled 6 melts of about 100 atoms (starting temperature 4000 to 4500 K) at 110 to 120 K/ps, with its pressure corrected to DFT's, to 45% of their starting temperature, and then to 300 K in a few ps. VASP, in r²SCAN+rVV10 without spin, then relaxed each glass's atoms and volume at 0 K. Springs kept the hot anions from pairing. So fast a quench leaves more disorder than a real glass has, and the composition may really crystallise or unmix.", "caution": "Some of these results are doubtful; see the notes after them.", "cell": "Number 2 of 6. One cell's values scatter about the glass's.", "atoms_in_the_cell": {"B": 8, "N": 14, "O": 47, "Si": 28}, "structure": {"method": "A learned potential's quench, last relaxed in r²SCAN+rVV10 by our DFT code.", "cubic_cell_side_angstrom": 10.942, "positions_angstrom": {"B": [[0.74, 7.31, 4.62], [2.51, 9.98, 4.64], [0.38, 0.55, 9.2], [8.92, 7.71, 9.15], [8.04, 7.74, 0.72], [0.42, 9.57, 3.41], [6.39, 9.44, 6.99], [7.33, 8.73, 4.82]], "N": [[8.29, 7.68, 10.26], [1.81, 6.43, 4.3], [1.26, 10.16, 4.28], [3.77, 9.81, 4.95], [3.12, 4.78, 3.11], [9.58, 7.75, 7.89], [7.98, 4.94, 0.94], [3.55, 3.61, 0.26], [9.41, 6.03, 3.31], [6.23, 8.8, 5.73], [6.71, 7.31, 1.39], [2.33, 3.73, 8.97], [2.97, 10.01, 9.09], [4.68, 7.38, 3.67]], "O": [[1.36, 7.99, 8.14], [10.69, 10.09, 2.34], [4.53, 7.77, 8.91], [0.17, 7.47, 5.83], [0.0, 1.54, 1.11], [8.62, 8.68, 5.29], [9.04, 8.14, 1.57], [0.99, 3.94, 0.69], [7.55, 4.61, 9.33], [7.39, 2.43, 10.87], [10.43, 1.29, 8.48], [5.31, 9.93, 7.67], [2.78, 7.27, 1.79], [0.12, 8.12, 3.53], [10.0, 10.33, 6.72], [8.41, 1.53, 6.66], [7.63, 9.56, 7.57], [5.91, 5.96, 7.66], [2.3, 4.28, 6.03], [6.55, 2.63, 4.9], [1.43, 1.13, 9.87], [5.99, 0.64, 1.12], [7.28, 3.9, 6.93], [3.42, 0.19, 0.59], [7.46, 2.21, 2.55], [9.09, 3.38, 4.94], [5.36, 9.81, 10.3], [2.09, 5.97, 10.55], [4.0, 1.54, 9.38], [10.91, 1.83, 5.98], [9.78, 3.55, 2.18], [5.2, 3.69, 8.74], [9.71, 3.44, 10.48], [4.94, 9.37, 1.92], [8.67, 0.41, 1.35], [0.62, 5.55, 7.65], [4.98, 2.95, 2.68], [0.72, 3.61, 4.14], [3.28, 5.77, 7.93], [0.27, 10.13, 9.21], [10.1, 1.36, 3.57], [0.24, 6.72, 1.32], [5.09, 5.24, 1.44], [7.05, 4.67, 3.14], [4.08, 7.41, 6.28], [7.05, 8.78, 3.49], [1.52, 8.47, 10.77]], "Si": [[2.92, 0.51, 10.01], [6.46, 4.53, 8.15], [10.49, 2.57, 4.59], [9.0, 9.06, 6.83], [7.85, 2.85, 5.88], [1.64, 7.11, 0.65], [4.62, 8.43, 5.14], [2.09, 4.77, 7.59], [3.9, 3.14, 9.53], [1.94, 4.67, 4.45], [4.48, 6.75, 7.67], [3.19, 6.56, 3.2], [6.61, 5.66, 1.58], [10.07, 7.21, 2.4], [7.39, 1.38, 1.17], [4.56, 9.38, 8.97], [10.09, 0.61, 2.13], [8.78, 4.79, 2.5], [9.93, 0.99, 6.96], [4.91, 10.47, 0.77], [1.54, 9.11, 9.29], [10.6, 3.09, 0.85], [8.15, 3.85, 10.6], [5.81, 8.2, 2.59], [0.21, 7.12, 7.42], [4.07, 4.03, 1.86], [2.11, 4.36, 10.57], [6.42, 3.1, 3.37]]}}, "density": {"method": "The volume that VASP's r²SCAN+rVV10 gave after the learned potential's quench.", "known_error": "It was 4% from the measured density (root mean square) in 45 oxide glasses and dense films.", "g_per_cm3": 2.31}, "thermal_conductivity": {"method": "Calculated by the harmonic theory of Allen and Feldman, in r²SCAN+rVV10 without spin, by our plane-wave PAW DFT code. That relaxed the cell's atoms again at its volume, to 0.003 eV/Å, and found its force constants by perturbation theory, at 500 eV and Γ. They were interpolated to 4×4×4 wavevectors, with the long-ranged forces of the Born charges. A mode's diffusivity sums its couplings to the others by the heat flux, and we gave that sum's delta function a Gaussian's standard deviation of 1.7 meV, which is four spacings of the lower half of the modes. The modes have Bose–Einstein statistics, and the structure is frozen at every temperature. Anharmonicity, the long free paths of sound waves, any electrons' heat and a film's interfaces are left out.", "known_error": "It usually reads low, and it failed its check on films. For about 55 bulk oxide glasses at room temperature, it gave a median 0.8 of the measured value, and 0.65 to 1.1 for eight in ten. About a quarter of those were measured as diffusivities, which we multiplied by our own heat capacities. For 19 oxide and nitride films the median was 0.8 too, but that range was 0.5 to 1.6, and it predicted the changes between one laboratory's films no better than assuming none. In–Zn and In–Ga–Zn oxides read 0.45 to 0.75, and no oxide of Hf or Zr could be checked. Other temperatures are nearly unchecked, and the cold values can be much lower still, as Si₃N₄'s was at 100 K.", "at_300_k_w_per_m_k": 0.909, "along_x_y_and_z_at_300_k_w_per_m_k": [0.968, 0.754, 1.0], "by_temperature_w_per_m_k": {"100 K": 0.424, "150 K": 0.604, "200 K": 0.736, "250 K": 0.834, "300 K": 0.909, "400 K": 1.01, "500 K": 1.08, "600 K": 1.12}}, "dielectric_response": {"method": "Perturbation theory in r²SCAN+rVV10 by our DFT code, on a shifted 2×2×2 mesh, with the ions' part from the harmonic modes at Γ. One soft mode can dominate that part in a cell.", "known_error": "These weren't themselves checked against measurements. In 356 oxide cells both constants were a median 2% above those of a method in VASP, whose static constant erred by about 25% against measured oxides. That one was 1.6 to 1.8 times too high for five of nine films with much La or Zr, and only 0.4 to 0.6 of the four highest measured constants, those of Nb₂O₅, SrTa₂O₆, LaLuO₃ and a bismuth borate.", "electronic_dielectric_constant": 2.49, "static_dielectric_constant": 4.47, "mean_born_charges_e": {"B": 2.11, "N": -1.95, "O": -1.69, "Si": 3.21}}, "notes_on_the_results": {"caution": ["In this cell, as last relaxed in r²SCAN+rVV10 by our DFT code, boron has only two neighbours within 2 Å at 2 of 8 sites. The learned potential's fast quench often leaves such atoms, which a real glass needn't have. In r²SCAN+rVV10, cells with them typically have a harmonic mode at 1,800 to 2,100 cm⁻¹, which cells without them lack."]}, "run_times": ["r²SCAN+rVV10 relaxation, perturbation theory with a field and Allen–Feldman sums in our DFT code (97 atoms): 395 s on 16 vCPUs (AMD EPYC)."]}